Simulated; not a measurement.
{"formula": "TiFeIrSn", "space_group": "F-43m", "property": "magnetic ground state among collinear orders", "method": {"name": "r²SCAN", "program": "dft", "known_error": "On metals of V to Ni other than oxides and halides in our tests, it told rightly whether a magnet has a net moment or is an antiferromagnet in 82 of 96, made strong magnets' net moments 14% too large on average, and gave moments to 13 of 22 that have no magnetic order. Its competing phases and elements may have used any of our builds. Put on one zero, their energies agreed within 0.13 meV per atom in nine of ten, but about one magnetic run in fifty ended in another state."}, "notes": ["The moments are spins alone, and a site's is that within a sphere whose radius is about 0.4 of its atom's shortest bond.", "The values with spin–orbit coupling rest on a further run, with no atom moved and the spins started along c. All the others leave it out.", "r²SCAN puts the magnetic metals Cr, Fe and Co too low in energy beside many of their compounds, so one that has been made can seem unstable, most of all where that element is among its competing phases.", "Plain r²SCAN's moments in the antiferromagnetic metals that we tested were about right where the measured ones are large, but 1 to 2 μB too high where those are about 2 μB or less. Plain r²SCAN also gives moments, small or large, to many metals that have no magnetic order."], "caution": "Some of these results are doubtful; see the notes after them.", "values": {"magnetic_order": "antiferromagnetic", "kind_of_order_is_decided_in_this_method": true, "net_moment_μB_per_formula_unit": 0.0, "site_moments_μB": {"Fe": [2.28, -2.28], "Ir": [0.1, -0.1]}, "with_spin_orbit": {"sizes_of_spin_moments_μB": {"Fe": 2.29}}, "without_it_on_the_same_k_points": {"sizes_of_spin_moments_μB": {"Fe": 2.28}}, "list_of_orders": [{"order": "the ground state's order (spins opposed in 2/3 of the Fe–Fe pairs at 4.42 Å and none at 6.25 Å)", "energy_meV_per_magnetic_atom": -152}, {"order": "spins opposed in 2/3 of the Fe–Fe pairs at 4.42 Å and 1/3 at 6.25 Å", "energy_meV_per_magnetic_atom": -109}, {"order": "parallel spins", "energy_meV_per_magnetic_atom": 0}, {"order": "spins opposed in half of the Fe–Fe pairs at 4.42 Å and all at 6.25 Å", "energy_meV_per_magnetic_atom": 22}]}, "structure": {"cell": {"a": 6.244}, "sites": [["Ti", "4a", 0, 0, 0], ["Fe", "4c", 0.25, 0.25, 0.25], ["Ir", "4d", 0.75, 0.75, 0.75], ["Sn", "4b", 0.5, 0.5, 0.5]], "relaxed_in": "r²SCAN", "starting_structure": "a calculated one from the Open Quantum Materials Database"}, "ground_state": {"method": "r²SCAN", "program": "dft", "energy_above_hull_meV_per_atom": 106}, "notes_on_the_results": {"notes": ["By their coarse meshes of k-points, the list's energies can be several meV off.", "Spins are opposed in 2/3 of the Fe–Fe pairs at 4.42 Å and in none at 6.24 Å. The spins form alternating (100) layers, 3.1 Å apart.", "This is the lowest state found from nine collinear starts. The list's distances and energies, per Fe, are from rougher runs with fewer k-points, on the structure relaxed from parallel spins. With the two compared states relaxed and with the full k-points, this state lies 156 meV per Fe below parallel spins. The list leaves out the state without moments, which lies at +670.", "In its magnetic order, a distortion strains the crystal by up to 0.9%, which is averaged out in the structure that is given."]}}